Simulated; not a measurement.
{"formula": "Ca2(CN2)F2", "space_group": "P-3m1", "property": "dielectric response", "method": {"name": "r²SCAN perturbation theory, at 0 K", "program": "dft", "known_error": "In our tests against measurements, in r²SCAN, electronic permittivities of main-group and closed-shell compounds were typically 4% too high (65 crystals), and static ones under 20 were 4% off (85, mostly measured at room temperature)."}, "notes": ["The indices and the reflectance, at normal incidence, hold well below the gap and above the vibrations, and the polarisability is by Clausius and Mossotti's relation. A single permittivity is a mean over directions, and the single index and the reflectance follow from the mean electronic permittivity. The principal indices are listed lowest first, and the birefringence is their spread.", "Tensors have x along a and y in the plane of a and b, and a Born tensor is that of the atom at its site's listed position, with a row for each direction of the field.", "The listed frequencies are harmonic, at Γ and transverse, with each degenerate set given once. Stability away from Γ wasn't calculated.", "The remaining notes are on the crystal's structure and ground state.", "The gap in r²SCAN is typically 20 to 30% too narrow, by our tests."], "structure": {"cell": {"a": 3.751, "c": 8.11}, "sites": [["Ca", "2d", "1/3", "2/3", 0.3005], ["C", "1a", 0, 0, 0], ["N", "2c", 0, 0, 0.1514], ["F", "2d", "1/3", "2/3", 0.5953]], "relaxed_in": "r²SCAN", "starting_structure": "a calculated one, made by putting other elements into a structure from the Materials Project or the Crystallography Open Database and relaxing it with the learned potential PET-OMat"}, "values": {"static_permittivity": 7.14, "electronic_permittivity": 2.64, "ionic_permittivity": 4.5, "refractive_index": 1.62, "principal_refractive_indices": [1.557, 1.557, 1.751], "birefringence": 0.194, "reflectance_below_the_gap": 0.057, "electronic_polarisability_Å3_per_formula_unit": 8.34, "static_permittivity_tensor": [[6.29, 0, 0], [0, 6.29, 0], [0, 0, 8.83]], "electronic_permittivity_tensor": [[2.43, 0, 0], [0, 2.43, 0], [0, 0, 3.07]], "born_charges_e": [{"site": "Ca", "mean": 2.44, "tensor": [[2.35, 0, 0], [0, 2.35, 0], [0, 0, 2.62]]}, {"site": "C", "mean": 1.04, "tensor": [[-0.09, 0, 0], [0, -0.09, 0], [0, 0, 3.3]]}, {"site": "N", "mean": -1.61, "tensor": [[-1.1, 0, 0], [0, -1.1, 0], [0, 0, -2.62]]}, {"site": "F", "mean": -1.35, "tensor": [[-1.21, 0, 0], [0, -1.21, 0], [0, 0, -1.65]]}], "infrared_active_frequencies_cm-1": [238, 265, 280, 307, 665, 2151], "permittivity_that_each_adds": [0.71, 1.78, 1.82, 0.08, 0.04, 0.06], "other_optical_frequencies_cm-1": [104, 265, 265, 318, 354, 1318], "highest_polar_longitudinal_frequency_cm-1": 2217}, "ground_state": {"method": "r²SCAN", "program": "dft", "energy_above_hull_meV_per_atom": 11, "magnetic_order": "none"}, "notes_on_the_results": {"notes": ["Of the 4.50 that the ions add to the mean permittivity, 1.82 comes from the vibration at 280 cm⁻¹ (kinetic energy 63% F and 37% Ca), 1.78 from that at 265 cm⁻¹ (49% Ca, 23% F and 21% N) and 0.71 from that at 238 cm⁻¹ (49% N, 25% C, 13% F and 13% Ca). The polar vibrations' mean frequency, weighted by what each adds and taken over inverse squares, is 269 cm⁻¹.", "The lowest optical vibration's kinetic energy is 61% Ca, 29% N and 10% F, and the highest one's 70% C and 30% N.", "The structure's symmetry forbids piezoelectricity."]}, "run_times": {"this_property": ["r²SCAN DFPT Γ-point phonons, permittivity and Born charges with their ground state (7 atoms, 108 k-points, further k-points of its own for the field's response): 15 s on 4 vCPUs (Intel Xeon)."]}}